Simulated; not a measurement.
{"formula": "K2CuFeCl6", "space_group": "Fm-3m", "property": "effective masses", "method": {"name": "r²SCAN+U without spin–orbit coupling or phonons, as the bare bands' conductivity masses, averaged over each edge's carriers at 300 K", "program": "The DFT code and BoltzTraP2 26.3.1", "known_error": "We have no test on magnets, whose masses depend strongly on the functional and the U."}, "notes": ["The distance to the next band is the least at one k-point, among the states within 0.1 eV of the edge.", "The masses are averaged over magnetic domains.", "The moments are held in their order, which a real crystal may have lost at 300 K. Another order, even of nearly the same energy, can halve or double a heavy mass.", "These masses can depend strongly on the U, and with the same U two codes differed by a quarter in one of our tests. Real carriers in such a crystal may hop as small polarons, which are left out.", "The remaining notes are on the crystal's structure and ground state.", "r²SCAN binds monovalent Cu in halides too weakly against divalent Cu and the metal, by 0.3 to 0.5 eV for each Cu atom in our tests against measurement. So it makes the real CuCl, CuBr and CuI unstable, and halides with less Cu too stable.", "In our tests on five chlorides and bromides, the gap in r²SCAN with a U was up to 1.5 eV too narrow.", "r²SCAN+U can choose the wrong magnetic order, or give one to a crystal that really has none."], "caution": "Some of these results are doubtful; see the notes after them.", "values": {"electron_mass_mₑ": 0.94, "electron_density_of_states_mass_mₑ": 2.5, "effective_density_of_conduction_states_at_300_K_per_cm3": 9.8e+19, "distance_to_the_next_conduction_band_of_its_spin_eV": 0.18, "hole_mass_mₑ": 0.96, "hole_density_of_states_mass_mₑ": 2.0, "effective_density_of_valence_states_at_300_K_per_cm3": 7.2e+19, "distance_to_the_next_valence_band_of_its_spin_eV": 0.27}, "structure": {"cell": {"a": 9.775}, "sites": [["K", "8c", 0.25, 0.25, 0.25], ["Cu", "4a", 0, 0, 0], ["Fe", "4b", 0.5, 0.5, 0.5], ["Cl", "24e", 0.2525, 0, 0]], "relaxed_in": "r²SCAN+U (U = 2.5 eV on Fe)", "starting_structure": "a calculated one from the Open Quantum Materials Database"}, "ground_state": {"method": "r²SCAN+U", "program": "dft", "energy_above_hull_meV_per_atom": 45, "magnetic_order": "antiferromagnetic"}, "notes_on_the_results": {"notes": ["HSE06 puts a band edge in another valley, so the masses may differ from these.", "The gap of these bands, 0.60 eV, is well under HSE06's, 1.61, but HSE06 can overstate the gaps of such compounds, so either may be the nearer.", "The magnetic cell is twice as large as the crystal's primitive cell. That folds the bands, so the next band can be the same one, brought from another wavevector.", "The remaining notes are on the crystal's structure and ground state.", "Another structure of this formula, one from our own calculations in space group P4/mnc, lies 27 meV per atom below the crystal.", "In its magnetic order, a distortion strains the crystal by up to 1.5% and shifts atoms by up to 0.05 Å, which is averaged out in the structure that is given."]}, "run_times": {"this_property": ["r²SCAN+U single point with band energies, 7 runs (20 atoms, 96 k-points, spin-polarised): from 11 s (bands at 1 k-point) to 2.2 min (bands at 320 k-points) on 16 vCPUs (Intel Xeon), summing to 7.4 min.", "BoltzTraP2, band interpolation and Boltzmann transport (20 atoms, 12 bands, 596 irreducible k-points): 7 s on 4 vCPUs (AMD EPYC).", "Together these used 2.0 vCPU-hours."]}}